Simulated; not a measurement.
{"formula": "VMo2O6", "space_group": "P4_2/mnm", "property": "optical response and colour of a metal", "method": {"name": "r²SCAN+U (U = 1 eV on V and 2.7 eV on Mo)", "program": "dft", "known_error": "In our tests on 21 metals, its reflectance near 633 nm missed the measured one by 4 percentage points in the median, but by 19 to 28 in copper, TiN and AuAl₂, and in an earlier test by 38 in VN."}, "notes": ["The spectrum is that of independent particles, without local fields or spin–orbit coupling. The free electrons' damping isn't calculated, but taken as 0.1 eV. The transitions between bands are smeared by 0.1 eV, and their lifetimes, which would smooth peaks and dips, are left out.", "A reflectance is a flat surface's at normal incidence, and the colour is that of its mirror reflection in daylight. They and ε are means over polarisations. The film is free-standing and has that mean ε, and the sunlight is AM1.5G. The sphere is far smaller than the wavelength, and a value for a range is a mean over photon energy. The dip is the lowest clear local minimum from 390 to 750 nm, and its place is only rough.", "These are the figures of the magnetic order that is given, and can change much with that order. The plasma energy and colour can be far off if the moments are false.", "The remaining notes are on the crystal's structure and ground state.", "r²SCAN+U can choose the wrong magnetic order, or give one to a crystal that really has none.", "A U can give moments to a compound with one d electron that really has none, as it does the metal SrVO₃, and VO₂, whose ions really pair."], "caution": "Some of these results are doubtful; see the notes after them.", "structure": {"cell": {"a": 4.587, "c": 9.382}, "sites": [["V", "2a", 0, 0, 0], ["Mo", "4e", 0, 0, 0.333], ["O", "4f", 0.2933, 0.2933, 0], ["O", "8j", 0.3047, 0.3047, 0.3365]], "relaxed_in": "r²SCAN+U (U = 1 eV on V and 2.7 eV on Mo)", "starting_structure": "a calculated one from the Alexandria database"}, "values": {"unscreened_plasma_energy_of_free_electrons_eV": null, "polarisation_of_plasmon_and_onset": "none, as they are those of the mean ε", "lowest_plasmon_eV": null, "interband_onset_eV": null, "reflectance_percent": {"450 nm": 16, "550 nm": 12, "633 nm": 15, "650 nm": 17}, "permittivity_at_633_nm": {"ε1": 2.2, "ε2": 3.0}, "dip_in_reflectance": {"wavelength_nm": 550, "reflectance_percent": 12}, "interband_ε2": {"0.5 eV": 18, "0.75 eV": 22, "1 eV": 12, "1.25 eV": 6.1, "1.5 eV": 4.3, "2 eV": 2.8, "3 eV": 2.0, "5 eV": 4.7}, "colour_CIELAB": {"L*": 43, "a*": 6, "b*": -7, "C*": 9}, "sunlight_absorbed_by_an_opaque_piece_percent": 71, "daylight_through_a_10_nm_film_percent": 79, "width_of_hyperbolic_range_eV": 0.0, "absorption_of_a_small_sphere_in_water_um2_per_um3": {"400 to 700 nm": 10, "700 to 1350 nm": 16}, "mean_interband_ε2_from_800_to_2500_nm": 12}, "ground_state": {"method": "r²SCAN+U", "program": "dft", "energy_above_hull_meV_per_atom": 11, "magnetic_order": "ferromagnetic"}, "notes_on_the_results": {"notes": ["In this method it is a semimetal, whose few free carriers depend on how the Fermi level is smeared. Their plasma energy comes out about 1.5 eV (1.7 across c and 0.9 along c), which is too rough to count as a value, and the plasmon gets none either.", "Up to 8 eV, the mean ε₂ of the transitions between bands has local peaks of 23 at 0.7 eV and 5.7 at 6.4 eV. It is already over 1 at 0.3 eV, the lowest energy that is looked at, so no onset is given.", "At 633 nm, depending on the polarisation, it reflects 13% across c and 21% along c, a contrast of 8 points.", "Between 0.5 and 5 eV, a small sphere of it in water absorbs with its most prominent peak at 1.44 eV, where its cross-section for each volume is 22 μm² per μm³ and ε is −1.4 + 4.3i for the polarisation that absorbs most. By 5 eV that cross-section has risen further, to 30. The sphere's plasmon needs ε₁ near −3.5 and a small ε₂.", "From 0.71 eV to 1.54 eV, ε₁ is negative for one polarisation and positive for another, and that is the widest of several such stretches. But to count as hyperbolic it has to be larger in size than ε₂ in both, and no such range is 0.05 eV wide. Within that stretch it comes nearest at 1.15 eV, where ε is −4.7 + 8.0i across c and 3.0 + 5.0i along c.", "The remaining notes are on the crystal's structure and ground state.", "The gap depends on the magnetic order: on the k-points of the final runs in r²SCAN+U, an order with opposed spins at +17.0 meV per V or Mo atom has a gap of about 0.4 eV, where the given order has none.", "The crystal comes out as a metal with its U, which suits insulators: a U favours moments, and an order of charges or orbitals that would open a gap can be missed.", "A U works against bonds between atoms of Mo or W, and favours moments in their place: in our tests with r²SCAN, it removed the pairs of MoO₂'s measured structure, and took the real La₂Mo₂O₇ from 9 to 67 meV per atom above the hull. Here such atoms have moments and lie near enough to bond, so those moments, the structure and any gap may be false, and the crystal may seem more stable than it is."]}, "run_times": {"this_property": ["r²SCAN+U single point with independent-particle optics (18 atoms, 432 k-points, 96 empty bands, spin-polarised): 24 min on 16 vCPUs (AMD EPYC)."]}}